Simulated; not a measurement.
{"material": "Nb₄N₅ on 3C-SiC(001)", "family": "contacts to silicon carbide", "design": {"semiconductor": "3C-SiC", "face": "(001)", "contact": "Nb4N5"}, "name": "Nb₄N₅ on 3C-SiC(001)", "semiconductor": "3C-SiC", "semiconductor_face": "(001)", "contact": "Nb4N5", "contact_structure": "relaxed from COD 1539323", "contact_space_group": "I4/m", "spin": "none, so any magnetic order is left out", "terminating_element": null, "segregated_element": null, "method": "Periodic cells of alternating semiconductor and contact, each with two interfaces and its own orientation of the contact, which takes the strain. The learned potential PET-MAD chose each cell's endings and arrangement. Our DFT code then relaxed all but the semiconductor's middle in r²SCAN (PAW, 480 eV). A barrier joins r²SCAN's Fermi level to the bulk's HSE06 band edges through the electrostatic potential in that middle, with spin–orbit coupling in the valence edge. It and the interface energy are means of the cell's two interfaces. The interface energy is against the bulk semiconductor and the strained contact, whose strain energy is the learned potential's, at the chemical potentials given, which are in the middle of any range that is left free, and against the pure element for any added atoms. That with no reservoir has each cell at the potentials that favour it least, of those that the two crystals allow. A relaxation has settled once its forces are under 0.12 eV/Å and the next step promises under 0.03 eV, or once they are under 0.35 eV/Å and two steps have gained under 0.03 eV.", "check_against_measurements": {"summary": "This method failed its comparison with measurements on such contacts. Against 8 published barriers of cleanly laid or reacted contacts on bare 6H-SiC, it was 0.39 eV off (root mean square), and 0.18 eV too high on average. Seven more, on oxygen-covered 3C-SiC, were 0.71 eV too low. Over all 15, the difference between two contacts was 0.51 eV off, which is worse than the 0.41 eV of predicting none, and had the right sign in only 12 of 23 pairs that differ by 0.2 eV or more. Most compounds, and interface energies, are unchecked. The calculated gaps are 0.11 to 0.14 eV under the measured ones in Hara's thesis (Kyoto University). So these values are this method's, and aren't known to be a real contact's.", "properties": {}}, "notes": ["with one cell, the barrier is that of the arrangement found, and another search could give a different one", "every interface is clean and at 0 K; the search lets the outer 3 to 4 Å of each crystal mix, which for a reactive metal can take up most or all of the contact, as that may be only 11 Å thick", "the search is short and can miss the lowest arrangement, and the barriers have no image lowering or band bending", "the k-mesh is shifted to leave out the zone's centre, so states at a band's very edge aren't sampled; a negative barrier means that the Fermi level lies in the band, and its size is rough", "VASP supplied the band edges' small steps from the k-mesh to the true extrema, and the spin–orbit shift"], "electron_barrier_eV": 1.03, "hole_barrier_eV": 1.2, "hse06_band_gap_eV": 2.22, "interface_energy_J_per_m2": 0.85, "interface_energy_with_no_reservoir_J_per_m2": 2.26, "values_are": "means over the cells", "cells_without_a_result": 0, "barrier_standard_error_eV": 0.39, "barrier_standard_error_is": "from the difference between a cell's two interfaces", "chemical_potentials_against_the_elements_eV": {"Si": -0.36, "C": -0.36, "Nb": -1.39, "N": -1.11}, "cells": [{"contact_face": "(001)", "contact_strains_percent": [0.0, 0.0], "area_angstrom2": 47.4, "formula": "C45N35Nb23Si49", "electron_barrier_eV": 1.03, "hole_barrier_eV": 1.2, "interface_energy_J_per_m2": 0.85, "rough_electron_barriers_at_the_semiconductors_upper_and_lower_faces_from_the_field_in_its_middle_eV": [0.64, 1.41], "k_mesh": [4, 4, 1], "largest_force_eV_per_angstrom": 0.105, "relaxation_settled": true, "thickest_mixed_layer_angstrom": 0.0, "contact_atoms": 58, "contact_atoms_over_3.6_angstrom_from_the_semiconductors": 29, "structure_from_the_learned_potential": {"lattice_angstrom": [[3.079, 6.157, 0.0], [-6.157, 3.079, 0.0], [-3.041, -0.044, 34.383]], "species": ["N", "N", "N", "N", "Nb", "Nb", "Nb", "Nb", "N", "Nb", "Nb", "N", "N", "N", "N", "N", "Si", "Si", "Si", "Si", "C", "C", "C", "C", "C", "Si", "Si", "Si", "Si", "Si", "C", "C", "C", "C", "C", "Si", "Si", "Si", "Si", "Si", "C", "C", "C", "C", "C", "Si", "Si", "Si", "Si", "Si", "C", "C", "C", "C", "C", "Si", "Si", "Si", "Si", "Si", "C", "C", "C", "C", "C", "Si", "Si", "Si", "Si", "Si", "C", "C", "C", "C", "C", "Si", "Si", "Si", "Si", "Si", "C", "C", "C", "C", "C", "Si", "Si", "Si", "Si", "Si", "C", "C", "C", "C", "C", "Si", "Si", "Si", "Si", "Si", "C", "C", "C", "C", "C", "Si", "Si", "Si", "Si", "Si", "N", "N", "N", "N", "N", "Nb", "Nb", "Nb", "Nb", "Nb", "N", "N", "N", "N", "N", "Nb", "N", "Nb", "Nb", "N", "N", "N", "Nb", "N", "Nb", "N", "Nb", "Nb", "N", "N", "N", "Nb", "N", "Nb", "N", "Nb", "Nb", "N", "N", "N", "Nb", "N"], "cartesian_positions_angstrom": [[-4.582, 3.072, -13.529], [1.537, 3.18, -13.481], [-1.646, 3.12, -13.512], [1.5, 6.094, -13.498], [-0.082, 7.643, -13.52], [-0.051, 4.582, -13.515], [-2.972, 7.68, -13.465], [-3.227, 4.754, -13.441], [-1.604, 6.163, -13.465], [-1.469, 2.798, -11.486], [1.612, 6.465, -11.471], [-0.104, 7.71, -11.358], [0.101, 1.533, -11.268], [-3.161, 7.733, -11.263], [-2.984, 4.62, -11.266], [-0.002, 4.608, -11.243], [-4.551, 4.556, -10.383], [-1.579, 7.765, -10.388], [1.523, 4.376, -10.225], [-1.531, 4.869, -10.221], [-4.61, 3.08, -9.28], [1.52, 5.962, -9.267], [-1.541, 3.28, -9.266], [-1.545, 6.329, -9.208], [-4.603, 5.998, -9.207], [3.044, 6.148, -8.222], [-3.046, 3.094, -8.212], [-0.05, 3.065, -8.189], [0.044, 6.176, -8.181], [-3.077, 6.163, -8.109], [-0.027, 1.526, -7.1], [-3.054, 1.559, -7.094], [-0.002, 4.618, -7.072], [-3.078, 7.712, -7.063], [-3.078, 4.614, -7.059], [-4.631, 4.616, -6.001], [-1.527, 7.704, -5.999], [1.534, 4.624, -5.986], [-1.539, 1.54, -5.987], [-1.535, 4.615, -5.983], [-4.618, 3.081, -4.902], [1.535, 3.077, -4.901], [1.538, 6.161, -4.892], [-1.538, 3.077, -4.892], [-1.536, 6.162, -4.9], [0.0, 6.157, -3.81], [-3.079, 3.079, -3.81], [-3.079, 6.157, -3.81], [0.0, 0.0, -3.81], [0.0, 3.079, -3.81], [-3.079, 1.539, -2.721], [-3.079, 4.618, -2.721], [-3.079, 7.696, -2.721], [0.0, 1.539, -2.721], [0.0, 4.618, -2.721], [1.539, 4.618, -1.633], [-1.539, 1.539, -1.633], [-1.539, 4.618, -1.633], [-1.539, 7.696, -1.633], [-4.618, 4.618, -1.633], [1.539, 6.157, -0.544], [-1.539, 3.079, -0.544], [-1.539, 6.157, -0.544], [-4.618, 3.079, -0.544], [1.539, 3.079, -0.544], [-3.079, 6.157, 0.544], [0.0, 0.0, 0.544], [0.0, 3.079, 0.544], [0.0, 6.157, 0.544], [-3.079, 3.079, 0.544], [-3.079, 7.696, 1.633], [0.0, 1.539, 1.633], [0.0, 4.618, 1.633], [-3.079, 1.539, 1.633], [-3.079, 4.618, 1.633], [-1.539, 4.618, 2.721], [-1.539, 7.696, 2.721], [-4.618, 4.618, 2.721], [1.539, 4.618, 2.721], [-1.539, 1.539, 2.721], [-1.539, 6.157, 3.81], [-4.618, 3.079, 3.81], [1.539, 3.079, 3.81], [1.539, 6.157, 3.81], [-1.539, 3.079, 3.81], [0.0, 3.076, 4.898], [0.0, 6.156, 4.898], [-3.078, 3.076, 4.898], [-3.078, 6.155, 4.898], [0.0, -0.002, 4.897], [0.002, 4.616, 5.989], [-0.001, 1.536, 5.989], [-3.077, 7.695, 5.99], [-3.078, 4.615, 5.989], [0.001, 7.694, 5.99], [-1.538, 4.614, 7.075], [-1.538, 7.694, 7.077], [-4.618, 4.614, 7.076], [-1.538, 1.534, 7.078], [1.541, 4.613, 7.077], [-1.54, 6.154, 8.171], [-4.619, 3.076, 8.174], [-1.537, 3.074, 8.172], [1.542, 6.152, 8.173], [-4.617, 6.152, 8.17], [-0.0, 6.139, 9.247], [-3.076, 3.085, 9.247], [3.08, 6.152, 9.262], [-3.078, 6.154, 9.253], [0.003, 3.071, 9.256], [-0.0, 7.691, 10.136], [-3.078, 4.616, 10.148], [0.003, 4.609, 10.148], [-3.078, 7.693, 10.153], [0.004, 1.532, 10.156], [-3.083, 1.539, 12.132], [-3.142, 4.681, 12.181], [-3.154, 7.624, 12.186], [0.055, 4.55, 12.184], [0.062, 1.596, 12.191], [1.535, 3.072, 12.224], [1.537, 6.164, 12.306], [-4.618, 3.064, 12.315], [-1.559, 3.067, 12.325], [-1.526, 6.159, 12.33], [-1.491, 3.078, 14.535], [-3.05, 7.77, 14.41], [1.441, 6.099, 14.509], [-4.524, 3.121, 14.518], [-0.015, 4.574, 14.408], [-3.08, 4.649, 14.414], [-0.003, 7.689, 14.381], [-1.596, 6.142, 14.54], [-0.031, 1.459, 14.431], [-3.121, 7.571, 16.561], [-1.569, 3.114, 16.636], [-3.157, 4.628, 16.576], [0.081, 4.602, 16.564], [-4.695, 3.074, 16.634], [1.597, 6.159, 16.617], [1.527, 3.068, 16.6], [0.006, 1.645, 16.594], [-1.512, 6.128, 16.651], [-1.584, 2.98, 18.762], [-3.097, 7.767, 18.7], [1.428, 6.192, 18.763], [-4.531, 3.057, 18.772], [-0.066, 4.617, 18.771], [-3.051, 4.637, 18.75], [-0.018, 7.684, 18.775], [-1.543, 6.237, 18.766], [-0.014, 1.488, 18.792]]}, "structure_relaxed_in_r2scan": {"lattice_angstrom": [[3.079, 6.157, 0.0], [-6.157, 3.079, 0.0], [-2.967, -0.034, 34.379]], "species": ["N", "N", "N", "N", "Nb", "Nb", "Nb", "Nb", "N", "Nb", "Nb", "N", "N", "N", "N", "N", "Si", "Si", "Si", "Si", "C", "C", "C", "C", "C", "Si", "Si", "Si", "Si", "Si", "C", "C", "C", "C", "C", "Si", "Si", "Si", "Si", "Si", "C", "C", "C", "C", "C", "Si", "Si", "Si", "Si", "Si", "C", "C", "C", "C", "C", "Si", "Si", "Si", "Si", "Si", "C", "C", "C", "C", "C", "Si", "Si", "Si", "Si", "Si", "C", "C", "C", "C", "C", "Si", "Si", "Si", "Si", "Si", "C", "C", "C", "C", "C", "Si", "Si", "Si", "Si", "Si", "C", "C", "C", "C", "C", "Si", "Si", "Si", "Si", "Si", "C", "C", "C", "C", "C", "Si", "Si", "Si", "Si", "Si", "N", "N", "N", "N", "N", "Nb", "Nb", "Nb", "Nb", "Nb", "N", "N", "N", "N", "N", "Nb", "N", "Nb", "Nb", "N", "N", "N", "Nb", "N", "Nb", "N", "Nb", "Nb", "N", "N", "N", "Nb", "N", "Nb", "N", "Nb", "Nb", "N", "N", "N", "Nb", "N"], "cartesian_positions_angstrom": [[-4.648, 3.065, -13.55], [1.448, 3.151, -13.489], [-1.733, 3.089, -13.496], [1.436, 6.105, -13.488], [-0.182, 7.592, -13.499], [-0.112, 4.577, -13.499], [-3.06, 7.675, -13.426], [-3.249, 4.766, -13.394], [-1.653, 6.123, -13.443], [-1.445, 2.776, -11.47], [1.637, 6.467, -11.456], [-0.136, 7.713, -11.391], [0.112, 1.533, -11.245], [-3.158, 7.72, -11.262], [-2.997, 4.621, -11.269], [0.001, 4.602, -11.236], [-4.551, 4.552, -10.345], [-1.576, 7.764, -10.366], [1.52, 4.374, -10.212], [-1.535, 4.86, -10.214], [-4.608, 3.072, -9.26], [1.52, 5.96, -9.264], [-1.544, 3.277, -9.265], [-1.547, 6.319, -9.206], [-4.597, 6.003, -9.193], [3.049, 6.143, -8.206], [-3.049, 3.092, -8.196], [-0.044, 3.065, -8.181], [0.039, 6.172, -8.176], [-3.074, 6.163, -8.101], [-0.026, 1.527, -7.096], [-3.056, 1.552, -7.088], [-0.004, 4.618, -7.073], [-3.08, 7.707, -7.056], [-3.078, 4.614, -7.055], [-4.63, 4.615, -5.997], [-1.53, 7.701, -5.994], [1.53, 4.622, -5.983], [-1.54, 1.539, -5.984], [-1.534, 4.616, -5.981], [-4.618, 3.08, -4.899], [1.535, 3.076, -4.898], [1.538, 6.157, -4.89], [-1.538, 3.078, -4.89], [-1.535, 6.162, -4.896], [0.0, 6.157, -3.81], [-3.079, 3.079, -3.81], [-3.079, 6.157, -3.81], [0.0, 0.0, -3.81], [0.0, 3.079, -3.81], [-3.079, 1.539, -2.721], [-3.079, 4.618, -2.721], [-3.079, 7.696, -2.721], [0.0, 1.539, -2.721], [0.0, 4.618, -2.721], [1.539, 4.618, -1.633], [-1.539, 1.539, -1.633], [-1.539, 4.618, -1.633], [-1.539, 7.696, -1.633], [-4.618, 4.618, -1.633], [1.539, 6.157, -0.544], [-1.539, 3.079, -0.544], [-1.539, 6.157, -0.544], [-4.618, 3.079, -0.544], [1.539, 3.079, -0.544], [-3.079, 6.157, 0.544], [0.0, 0.0, 0.544], [0.0, 3.079, 0.544], [0.0, 6.157, 0.544], [-3.079, 3.079, 0.544], [-3.079, 7.696, 1.633], [0.0, 1.539, 1.633], [0.0, 4.618, 1.633], [-3.079, 1.539, 1.633], [-3.079, 4.618, 1.633], [-1.539, 4.618, 2.721], [-1.539, 7.696, 2.721], [-4.618, 4.618, 2.721], [1.539, 4.618, 2.721], [-1.539, 1.539, 2.721], [-1.539, 6.157, 3.81], [-4.618, 3.079, 3.81], [1.539, 3.079, 3.81], [1.539, 6.157, 3.81], [-1.539, 3.079, 3.81], [0.0, 3.078, 4.894], [0.0, 6.158, 4.895], [-3.079, 3.077, 4.895], [-3.079, 6.158, 4.894], [0.0, -0.0, 4.896], [0.0, 4.617, 5.985], [-0.001, 1.54, 5.988], [-3.076, 7.695, 5.989], [-3.079, 4.618, 5.985], [-0.0, 7.696, 5.99], [-1.539, 4.618, 7.068], [-1.539, 7.698, 7.076], [-4.619, 4.619, 7.072], [-1.539, 1.538, 7.075], [1.54, 4.616, 7.072], [-1.546, 6.155, 8.167], [-4.619, 3.082, 8.17], [-1.534, 3.082, 8.166], [1.542, 6.153, 8.169], [-4.618, 6.157, 8.17], [-0.001, 6.141, 9.226], [-3.077, 3.101, 9.229], [3.079, 6.155, 9.256], [-3.079, 6.164, 9.254], [-0.0, 3.072, 9.249], [0.002, 7.697, 10.122], [-3.074, 4.623, 10.16], [-0.003, 4.615, 10.16], [-3.082, 7.699, 10.17], [-0.002, 1.537, 10.165], [-3.082, 1.552, 12.094], [-3.114, 4.671, 12.186], [-3.125, 7.663, 12.202], [0.023, 4.571, 12.174], [0.062, 1.574, 12.189], [1.536, 3.079, 12.237], [1.527, 6.179, 12.286], [-4.61, 3.062, 12.247], [-1.561, 3.069, 12.286], [-1.513, 6.169, 12.261], [-1.468, 3.026, 14.495], [-3.086, 7.774, 14.438], [1.422, 6.123, 14.499], [-4.5, 3.129, 14.464], [-0.033, 4.588, 14.45], [-3.038, 4.651, 14.458], [-0.002, 7.698, 14.39], [-1.607, 6.202, 14.485], [0.004, 1.47, 14.456], [-3.104, 7.581, 16.576], [-1.565, 3.144, 16.604], [-3.188, 4.636, 16.627], [0.118, 4.592, 16.628], [-4.693, 3.059, 16.617], [1.606, 6.182, 16.607], [1.535, 3.07, 16.619], [0.014, 1.641, 16.632], [-1.52, 6.077, 16.63], [-1.568, 2.966, 18.755], [-3.109, 7.747, 18.696], [1.427, 6.182, 18.779], [-4.528, 3.05, 18.813], [-0.053, 4.592, 18.771], [-3.031, 4.631, 18.749], [-0.012, 7.695, 18.76], [-1.518, 6.258, 18.801], [0.008, 1.482, 18.797]]}}], "notes_on_the_results": {"notes": ["the search could add or remove atoms at the chemical potentials given, as if from a reservoir, and the interface energy includes what that gained; had the two crystals been their only source, with pure elements left over, the same cells would give 2.26 J/m², or less if those elements reacted in turn"]}, "run_times": ["structure search with the learned potential PET-MAD, 2 runs (152 to 158 atoms): 532 to 597 s each on 16 vCPUs (Intel Xeon).", "r²SCAN relaxation in our DFT code (152 atoms): 156 s on 16 vCPUs (AMD EPYC).", "r²SCAN single point in our DFT code (152 atoms): 194 s on 16 vCPUs (AMD EPYC)."]}